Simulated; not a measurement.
{"formula": "CaTa2O6", "space_group": "Fm-3m", "property": "effective masses", "method": {"name": "r²SCAN without spin–orbit coupling or phonons, as the bare bands' conductivity masses, averaged over each edge's carriers at 300 K", "program": "The DFT code and BoltzTraP2 26.3.1", "known_error": "In our tests against HSE06 with spin–orbit coupling, r²SCAN's mean masses were 8% off for the electrons of 12 semiconductors and 13% off for the holes of nine, which were mostly too light."}, "notes": ["The distance to the next band is the least at one k-point, among the states within 0.1 eV of the edge.", "Spin–orbit coupling on its heavy atoms can change the masses markedly.", "The remaining notes are on the crystal's structure and ground state.", "The gap in r²SCAN is typically 20 to 30% too narrow, by our tests.", "With spin–orbit coupling a gap in r²SCAN is usually too narrow, so it needn't be nearer the real one than the gap without."], "values": {"electron_mass_mₑ": 0.45, "electron_density_of_states_mass_mₑ": 1.5, "effective_density_of_conduction_states_at_300_K_per_cm3": 4.6e+19, "conduction_bottom_at": "Γ", "distance_to_the_next_conduction_band_eV": 0.0, "hole_mass_mₑ": 2.2, "hole_density_of_states_mass_mₑ": 8.4, "effective_density_of_valence_states_at_300_K_per_cm3": 6.1e+20, "valence_top_at": "Γ", "distance_to_the_next_valence_band_eV": 0.0}, "structure": {"cell": {"a": 7.864}, "sites": [["Ca", "4a", 0, 0, 0], ["Ta", "8c", 0.25, 0.25, 0.25], ["O", "24d", 0, 0.25, 0.25]], "relaxed_in": "r²SCAN", "starting_structure": "a calculated one from the Materials Project"}, "ground_state": {"method": "r²SCAN", "program": "dft", "energy_above_hull_meV_per_atom": 119, "magnetic_order": "none"}, "notes_on_the_results": {"notes": ["Three bands meet at the conduction bottom, to within 5 meV.", "Three bands meet at the valence top, to within 5 meV.", "The remaining notes are on the crystal's structure and ground state.", "The crystal lies 119 meV per atom above another structure of this formula, a measured one (COD 9012587) in space group Pnma."]}, "run_times": {"this_property": ["r²SCAN single point with band energies, 4 runs (9 atoms, 4×4×4 k-mesh): from 8 s (bands at 22 k-points) to 17 s (bands at 194 k-points) on 4 vCPUs (Intel Xeon), summing to 56 s.", "r²SCAN single point with band energies, 2 runs (9 atoms, 4×4×4 k-mesh, bands at 320 k-points): 6 to 10 s each on 16 vCPUs (Intel Xeon).", "BoltzTraP2, band interpolation and Boltzmann transport (9 atoms, 6 bands, 488 irreducible k-points): 16 s on 4 vCPUs (Intel Xeon).", "Together these used 9.1 vCPU-minutes."]}}